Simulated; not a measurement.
{"series": "Responses to fields and strains: AlN with n Zn on cation sites and n Zr on cation sites, in a cell of 48 formula units, as a film at +1% strain", "what_changes": "the number n", "about": "These values are gathered from the members' own records, and the series may have further members that aren't given here. A pair of members is compared in the methods that have both. The methods disagree on it if two put it in opposite orders, each by more than any stated margin, and it's otherwise too close to tell if one is within that margin. Signs are counted likewise. A percentage is null where the mean size is within the margin. Agreement between methods doesn't show that they're right.", "quantities": [{"quantity": "the wurtzite phase's static permittivity along c", "methods_and_checks": ["DFT, for one domain at 0 K, from structures that the learned potential PET-MAD proposed. Each functional has its own relaxations. Against measurements, the static permittivity of stress-free cells in r²SCAN+rVV10 had errors of −35 to +15% (9 values) in AlN and its alloys."], "members": [{"member": "n = 0 (Al48N48)", "r²SCAN+rVV10": 9.34, "r²SCAN": 9.35, "PBEsol": 10.02, "LDA": 9.75}, {"member": "n = 4 (Al40Zn4Zr4N48)", "r²SCAN+rVV10": 12.0, "r²SCAN": 12.06, "PBEsol": 12.96, "LDA": 12.6}, {"member": "n = 8 (Al32Zn8Zr8N48)", "r²SCAN+rVV10": 14.36, "r²SCAN": 14.44, "PBEsol": 15.58, "LDA": 15.21}], "agreement": {"margin": 0.05, "all methods": {"on_each_member's_sign": {"agree": 3, "disagree": 0}, "on_each_pair's_order": {"agree": 3, "disagree": 0}}, "r²SCAN against r²SCAN+rVV10": {"on_each_member's_sign": {"agree": 3, "disagree": 0}, "on_each_pair's_order": {"agree": 3, "disagree": 0}, "mean_difference": 0.05, "mean_absolute_difference_as_percent_of_the_mean_size": 0.4, "mean_absolute_difference_in_changes_between_members_as_percent_of_their_mean_size": 1.4}, "PBEsol against r²SCAN+rVV10": {"on_each_member's_sign": {"agree": 3, "disagree": 0}, "on_each_pair's_order": {"agree": 3, "disagree": 0}, "mean_difference": 0.953, "mean_absolute_difference_as_percent_of_the_mean_size": 8.0, "mean_absolute_difference_in_changes_between_members_as_percent_of_their_mean_size": 10.8}, "LDA against r²SCAN+rVV10": {"on_each_member's_sign": {"agree": 3, "disagree": 0}, "on_each_pair's_order": {"agree": 3, "disagree": 0}, "mean_difference": 0.62, "mean_absolute_difference_as_percent_of_the_mean_size": 5.2, "mean_absolute_difference_in_changes_between_members_as_percent_of_their_mean_size": 8.8}}}, {"quantity": "the wurtzite phase's e33, in C/m²", "methods_and_checks": ["DFT, for one domain at 0 K, from structures that the learned potential PET-MAD proposed. Each functional has its own relaxations. Against measurements, the constants e of stress-free cells in r²SCAN+rVV10 had errors of −13 to +24% (14 values) in AlN and its alloys."], "members": [{"member": "n = 0 (Al48N48)", "r²SCAN+rVV10": 1.69, "r²SCAN": 1.65, "PBEsol": 1.78, "LDA": 1.84}, {"member": "n = 4 (Al40Zn4Zr4N48)", "r²SCAN+rVV10": 1.98, "r²SCAN": 1.91, "PBEsol": 2.1, "LDA": 2.19}, {"member": "n = 8 (Al32Zn8Zr8N48)", "r²SCAN+rVV10": 2.37, "r²SCAN": 2.29, "PBEsol": 2.54, "LDA": 2.65}], "agreement": {"margin": 0.015, "all methods": {"on_each_member's_sign": {"agree": 3, "disagree": 0}, "on_each_pair's_order": {"agree": 3, "disagree": 0}}, "r²SCAN against r²SCAN+rVV10": {"on_each_member's_sign": {"agree": 3, "disagree": 0}, "on_each_pair's_order": {"agree": 3, "disagree": 0}, "mean_difference": -0.0633, "mean_absolute_difference_as_percent_of_the_mean_size": 3.1, "mean_absolute_difference_in_changes_between_members_as_percent_of_their_mean_size": 5.9}, "PBEsol against r²SCAN+rVV10": {"on_each_member's_sign": {"agree": 3, "disagree": 0}, "on_each_pair's_order": {"agree": 3, "disagree": 0}, "mean_difference": 0.127, "mean_absolute_difference_as_percent_of_the_mean_size": 6.3, "mean_absolute_difference_in_changes_between_members_as_percent_of_their_mean_size": 11.8}, "LDA against r²SCAN+rVV10": {"on_each_member's_sign": {"agree": 3, "disagree": 0}, "on_each_pair's_order": {"agree": 3, "disagree": 0}, "mean_difference": 0.213, "mean_absolute_difference_as_percent_of_the_mean_size": 10.6, "mean_absolute_difference_in_changes_between_members_as_percent_of_their_mean_size": 19.1}}}, {"quantity": "the wurtzite phase's d33 with its plane clamped, in pm/V", "methods_and_checks": ["DFT, for one domain at 0 K, from structures that the learned potential PET-MAD proposed. Each functional has its own relaxations. Against measurements, the constants d of stress-free cells in r²SCAN+rVV10 had errors of −22 to +28% (9 values) in AlN and its alloys."], "members": [{"member": "n = 0 (Al48N48)", "r²SCAN+rVV10": 4.78, "r²SCAN": 4.65, "PBEsol": 5.5, "LDA": 5.43}, {"member": "n = 4 (Al40Zn4Zr4N48)", "r²SCAN+rVV10": 6.69, "r²SCAN": 6.45, "PBEsol": 7.8, "LDA": 7.76}, {"member": "n = 8 (Al32Zn8Zr8N48)", "r²SCAN+rVV10": 9.74, "r²SCAN": 9.39, "PBEsol": 11.56, "LDA": 11.45}], "agreement": {"margin": 0.05, "all methods": {"on_each_member's_sign": {"agree": 3, "disagree": 0}, "on_each_pair's_order": {"agree": 3, "disagree": 0}}, "r²SCAN against r²SCAN+rVV10": {"on_each_member's_sign": {"agree": 3, "disagree": 0}, "on_each_pair's_order": {"agree": 3, "disagree": 0}, "mean_difference": -0.24, "mean_absolute_difference_as_percent_of_the_mean_size": 3.4, "mean_absolute_difference_in_changes_between_members_as_percent_of_their_mean_size": 4.4}, "PBEsol against r²SCAN+rVV10": {"on_each_member's_sign": {"agree": 3, "disagree": 0}, "on_each_pair's_order": {"agree": 3, "disagree": 0}, "mean_difference": 1.22, "mean_absolute_difference_as_percent_of_the_mean_size": 17.2, "mean_absolute_difference_in_changes_between_members_as_percent_of_their_mean_size": 22.2}, "LDA against r²SCAN+rVV10": {"on_each_member's_sign": {"agree": 3, "disagree": 0}, "on_each_pair's_order": {"agree": 3, "disagree": 0}, "mean_difference": 1.14, "mean_absolute_difference_as_percent_of_the_mean_size": 16.2, "mean_absolute_difference_in_changes_between_members_as_percent_of_their_mean_size": 21.4}}}, {"quantity": "the wurtzite phase's thickness coupling kt², in %", "methods_and_checks": ["DFT, for one domain at 0 K, from structures that the learned potential PET-MAD proposed. Each functional has its own relaxations. Against measurements, the coupling of stress-free cells in r²SCAN+rVV10 had errors of −4 to +94% (7 values) in AlN and its alloys."], "members": [{"member": "n = 0 (Al48N48)", "r²SCAN+rVV10": 8.9, "r²SCAN": 8.5, "PBEsol": 10.0, "LDA": 10.4}, {"member": "n = 4 (Al40Zn4Zr4N48)", "r²SCAN+rVV10": 11.1, "r²SCAN": 10.4, "PBEsol": 12.5, "LDA": 13.2}, {"member": "n = 8 (Al32Zn8Zr8N48)", "r²SCAN+rVV10": 15.4, "r²SCAN": 14.4, "PBEsol": 17.6, "LDA": 18.4}], "agreement": {"margin": 0.15, "all methods": {"on_each_member's_sign": {"agree": 3, "disagree": 0}, "on_each_pair's_order": {"agree": 3, "disagree": 0}}, "r²SCAN against r²SCAN+rVV10": {"on_each_member's_sign": {"agree": 3, "disagree": 0}, "on_each_pair's_order": {"agree": 3, "disagree": 0}, "mean_difference": -0.7, "mean_absolute_difference_as_percent_of_the_mean_size": 5.9, "mean_absolute_difference_in_changes_between_members_as_percent_of_their_mean_size": 9.2}, "PBEsol against r²SCAN+rVV10": {"on_each_member's_sign": {"agree": 3, "disagree": 0}, "on_each_pair's_order": {"agree": 3, "disagree": 0}, "mean_difference": 1.57, "mean_absolute_difference_as_percent_of_the_mean_size": 13.3, "mean_absolute_difference_in_changes_between_members_as_percent_of_their_mean_size": 16.9}, "LDA against r²SCAN+rVV10": {"on_each_member's_sign": {"agree": 3, "disagree": 0}, "on_each_pair's_order": {"agree": 3, "disagree": 0}, "mean_difference": 2.2, "mean_absolute_difference_as_percent_of_the_mean_size": 18.6, "mean_absolute_difference_in_changes_between_members_as_percent_of_their_mean_size": 23.1}}}, {"quantity": "the wurtzite phase's C33, in GPa", "methods_and_checks": ["DFT, for one domain at 0 K, from structures that the learned potential PET-MAD proposed. Each functional has its own relaxations. Against measurements, the stiffness of stress-free cells in r²SCAN+rVV10 had errors of −16 to +14% (19 values) in AlN and its alloys."], "members": [{"member": "n = 0 (Al48N48)", "r²SCAN+rVV10": 355.0, "r²SCAN": 355.0, "PBEsol": 325.0, "LDA": 340.0}, {"member": "n = 4 (Al40Zn4Zr4N48)", "r²SCAN+rVV10": 296.0, "r²SCAN": 296.0, "PBEsol": 270.0, "LDA": 282.0}, {"member": "n = 8 (Al32Zn8Zr8N48)", "r²SCAN+rVV10": 243.0, "r²SCAN": 244.0, "PBEsol": 220.0, "LDA": 231.0}], "agreement": {"margin": 1.5, "all methods": {"on_each_member's_sign": {"agree": 3, "disagree": 0}, "on_each_pair's_order": {"agree": 3, "disagree": 0}}, "r²SCAN against r²SCAN+rVV10": {"on_each_member's_sign": {"agree": 3, "disagree": 0}, "on_each_pair's_order": {"agree": 3, "disagree": 0}, "mean_difference": 0.333, "mean_absolute_difference_as_percent_of_the_mean_size": 0.1, "mean_absolute_difference_in_changes_between_members_as_percent_of_their_mean_size": 0.9}, "PBEsol against r²SCAN+rVV10": {"on_each_member's_sign": {"agree": 3, "disagree": 0}, "on_each_pair's_order": {"agree": 3, "disagree": 0}, "mean_difference": -26.3, "mean_absolute_difference_as_percent_of_the_mean_size": 8.8, "mean_absolute_difference_in_changes_between_members_as_percent_of_their_mean_size": 6.2}, "LDA against r²SCAN+rVV10": {"on_each_member's_sign": {"agree": 3, "disagree": 0}, "on_each_pair's_order": {"agree": 3, "disagree": 0}, "mean_difference": -13.7, "mean_absolute_difference_as_percent_of_the_mean_size": 4.6, "mean_absolute_difference_in_changes_between_members_as_percent_of_their_mean_size": 2.7}}}]}